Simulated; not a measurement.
{"formula": "In4SnS8", "space_group": "R3m", "property": "electric field gradients and quadrupole couplings", "method": {"name": "r²SCAN", "program": "dft", "known_error": "In our tests on 74 crystals, 83 quadrupole couplings of various elements lay typically 10% from the measured ones, and within 25% four times in five, though small ones can be far off."}, "notes": ["The gradients are for atoms at rest. Vzz is the tensor's principal value of largest size. A coupling is the size of eQVzz/h, for the isotope's tabulated quadrupole moment Q (Stone, IAEA, INDC(NDS)-0833, 2021). A site's number counts its element's sites in the structure's order.", "Spin–orbit coupling is left out, which can move the gradients at and beside In and Sn. In our tests it moved some heavy elements' by next to nothing, and Bi's in Bi₂Se₃ by over half."], "values": {"sites": {"In1": {"Vzz_1e21_V_per_m2": -2.49, "asymmetry": 0.0, "Vzz_axis": "along c (towards a neighbouring S)", "isotope": "115In", "quadrupole_coupling_size_MHz": 46.4, "highest_NQR_line_MHz": 7.74}, "In2": {"Vzz_1e21_V_per_m2": -3.68, "asymmetry": 0.07, "Vzz_axis": "towards a neighbouring S", "isotope": "115In", "quadrupole_coupling_size_MHz": 68.7, "highest_NQR_line_MHz": 11.4}, "Sn": {"Vzz_1e21_V_per_m2": 4.03, "asymmetry": 0.0}, "S1": {"Vzz_1e21_V_per_m2": -3.32, "asymmetry": 0.0, "isotope": "33S", "quadrupole_coupling_size_MHz": 5.57, "highest_NQR_line_MHz": 2.78}, "S2": {"Vzz_1e21_V_per_m2": 7.92, "asymmetry": 0.0, "isotope": "33S", "quadrupole_coupling_size_MHz": 13.3, "highest_NQR_line_MHz": 6.65}, "S3": {"Vzz_1e21_V_per_m2": 7.64, "asymmetry": 0.59, "isotope": "33S", "quadrupole_coupling_size_MHz": 12.8, "highest_NQR_line_MHz": 6.77}, "S4": {"Vzz_1e21_V_per_m2": 6.75, "asymmetry": 0.5, "isotope": "33S", "quadrupole_coupling_size_MHz": 11.3, "highest_NQR_line_MHz": 5.89}}}, "structure": {"cell": {"a": 7.594, "c": 18.581}, "sites": [["In", "3a", 0, 0, 0], ["In", "9b", 0.1541, 0.8459, 0.4657], ["Sn", "3a", 0, 0, 0.6203], ["S", "3a", 0, 0, 0.3831], ["S", "3a", 0, 0, 0.8668], ["S", "9b", 0.1543, 0.8457, 0.7147], ["S", "9b", 0.1715, 0.8285, 0.2159]], "relaxed_in": "r²SCAN", "starting_structure": "a calculated one from the Materials Project"}, "ground_state": {"method": "r²SCAN", "program": "dft", "energy_above_hull_meV_per_atom": 19, "magnetic_order": "none"}, "notes_on_the_results": {"notes": ["By Löwdin's projections, In1's p orbital along the axis of Vzz holds 0.48 electrons, and the two across it 0.47 each on average; In2's p orbital along the axis of Vzz holds 0.53 electrons, and the two across it 0.51 each on average. These counts move charge from anions to cations, so they compare only between sites with like neighbours, and to about 0.03 electron. In our tests an imbalance of under 0.2 electron followed the gradient poorly.", "The remaining notes are on the crystal's structure and ground state.", "At its size, the gap in r²SCAN is typically 20 to 40% too narrow, by our tests, and can be under half the real one."]}, "run_times": {"this_property": ["r²SCAN single point with electric field gradients (13 atoms, 5×5×5 k-mesh): 11 s on 4 vCPUs (AMD EPYC).", "r²SCAN single point (13 atoms, 5×5×5 k-mesh): 16 s on 4 vCPUs (AMD EPYC).", "Together these used 1.8 vCPU-minutes."]}}